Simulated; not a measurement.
{"formula": "MnScO3", "space_group": "P2_1/c", "property": "orbital make-up of the electronic states", "method": {"name": "r²SCAN+U (U = 1.7 eV on Mn), with Löwdin's projections of the states", "program": "our DFT code", "known_error": "In our tests on eleven compounds of Cr to Ni, VASP's U, which acts on other orbitals than our DFT code's, gave the d states 1 to 9 points more of the valence edge, in one made the lowest empty state another band's, and moved the d states' centre up by up to 0.4 eV and the anion's p down by up to 0.6 in the five where those were compared, while another choice of orbitals often changes a share by 10 to 60% of itself."}, "notes": ["Our DFT code projects the states on free atoms' orbitals, made orthogonal by Löwdin's method, and our own script averages over energy, so counts and shares are approximate.", "A shell's centre is the mean energy of the middle 80% of its filled states, over all its element's atoms, and its marks are the means around their 10% and 90% points. Its count includes its share of the bonds, so a formally empty shell has one too.", "What a shell has below the lowest energy that is counted, as in the 2s bands of N, O and F, is left out, so its count can be short.", "Energies are from the valence-band top, and states are counted down to −12 eV. A shell may have gaps between its marks, so its centre is a mean and needn't be a level. Weight in a distant band can pull a mark far out, and the centre too.", "The U lowers the filled states of the shell that it acts on and raises the empty ones, so these figures depend on its size.", "The shares of the highest filled and the lowest empty state are means over any states that are degenerate with them. Those within 0.3 eV can differ, since a flatter band nearby can outweigh that state.", "The rest of the states lies in shells that aren't named, such as most elements' outer s, or in no orbital, as between the atoms. Most metals' empty p shells aren't projected on, so their neighbours' counts and shares take in part of that weight.", "The d shell of Sc is wide enough to take in part of the neighbours' states, so its weight in the filled states can be too high.", "The remaining notes are on the crystal's structure and ground state.", "A real form can lie above another if it is made at high pressure or temperature. DFT can also misrank two forms, as r²SCAN puts rutile above anatase, and hcp Co above bcc.", "In our tests on oxides, the gap in r²SCAN with a U missed measured ones by 0.5 eV on average, and was about as often too wide as too narrow.", "r²SCAN+U can choose the wrong magnetic order, or give one to a crystal that really has none."], "caution": "The crystal's structure or ground state is in some doubt; see the notes after the results.", "values": {"filled_shells": {"Mn 3d": {"electrons_per_atom": 4.9, "centre_eV": -3.97, "lower_mark_eV": -6.1, "upper_mark_eV": -1.3}, "Sc 3d": {"electrons_per_atom": 1.2, "centre_eV": -3.94, "lower_mark_eV": -5.9, "upper_mark_eV": -2.1}, "O 2p": {"electrons_per_atom": 5.0, "centre_eV": -3.64, "lower_mark_eV": -5.8, "upper_mark_eV": -1.8}}, "shares_within_0.3_eV_of_the_valence_band_top_percent": {"O 2p": 48, "Mn 3d": 43, "Sc 3d": 4, "the rest": 5}, "shares_within_0.3_eV_of_the_conduction_band_bottom_percent": {"Mn 3d": 55, "O 2p": 32, "Sc 3d": 4, "the rest": 9}, "shares_of_the_highest_filled_state_percent": {"O 2p": 54, "Mn 3d": 41, "Sc 3d": 1, "the rest": 4}, "shares_of_the_lowest_empty_state_percent": {"Mn 3d": 57, "O 2p": 30, "Sc 3d": 3, "the rest": 10}, "other_spins_edge_below_the_valence_band_top_eV": 1.6, "other_spins_edge_above_the_conduction_band_bottom_eV": 1.66, "top_and_bottom_have_opposite_spins": false}, "structure": {"cell": {"a": 5.058, "b": 5.372, "c": 8.958, "beta": 120.02}, "sites": [["Mn", "2a", 0, 0, 0], ["Mn", "2d", 0.5, 0, 0.5], ["Sc", "4e", 0.205, 0.0726, 0.73], ["O", "4e", 0.1299, 0.1879, 0.4485], ["O", "4e", 0.197, 0.6804, 0.4016], ["O", "4e", 0.4239, 0.0758, 0.2732]], "relaxed_in": "r²SCAN+U (U = 1.7 eV on Mn)", "starting_structure": "a calculated one from the Materials Project"}, "ground_state": {"method": "r²SCAN+U", "program": "our DFT code", "energy_above_hull_meV_per_atom": 51, "magnetic_order": "ferromagnetic", "kind_of_order_is_decided_in_this_method": false}, "notes_on_the_results": {"notes": ["The remaining notes are on the crystal's structure and ground state.", "The crystal lies 51 meV per atom above another structure of this formula, one from the Materials Project in space group P6_3cm.", "The magnetic order is undecided, since the lowest states are too close to rank with confidence.", "The gap depends on the order: in r²SCAN+U and on the same k-points, another state, with opposed spins and no net moment, has a gap that is 0.35 eV wider.", "The electrons with a U may settle in several states, and this is the lowest that a search found in this cell."]}, "run_times": {"this_property": ["Our DFT code, r²SCAN+U single point with density of states (20 atoms, 100 k-points, 847-point k-mesh for the density of states, spin-polarised): 67 s on 16 vCPUs (AMD EPYC)."]}}